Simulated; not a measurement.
{"formula": "Mg5PdPb", "space_group": "P4/mmm", "property": "electric field gradients and quadrupole couplings", "method": {"name": "r²SCAN", "program": "dft", "known_error": "In our tests on 74 crystals, 83 quadrupole couplings of various elements lay typically 10% from the measured ones, and within 25% four times in five, though small ones can be far off."}, "notes": ["The gradients are for atoms at rest. Vzz is the tensor's principal value of largest size. A coupling is the size of eQVzz/h, for the isotope's tabulated quadrupole moment Q (Stone, IAEA, INDC(NDS)-0833, 2021). A site's number counts its element's sites in the structure's order.", "Spin–orbit coupling is left out, which can move the gradients at and beside Pb. In our tests it moved some heavy elements' by next to nothing, and Bi's in Bi₂Se₃ by over half.", "We haven't compared a gradient at Pb with measurement, so the known error doesn't cover it."], "caution": "Some of these results are doubtful; see the notes after them.", "structure": {"cell": {"a": 4.576, "c": 7.229}, "sites": [["Mg", "1a", 0, 0, 0], ["Mg", "4i", 0, 0.5, 0.2995], ["Pd", "1b", 0, 0, 0.5], ["Pb", "1c", 0.5, 0.5, 0]], "relaxed_in": "r²SCAN", "starting_structure": "a calculated one from the Alexandria database"}, "values": {"sites": {"Mg1": {"Vzz_1e21_V_per_m2": -0.45, "asymmetry": 0.0, "Vzz_axis": "along c", "isotope": "25Mg", "quadrupole_coupling_size_MHz": 2.14, "highest_NQR_line_MHz": 0.643}, "Mg2": {"Vzz_1e21_V_per_m2": 1.47, "asymmetry": 0.93, "Vzz_axis": "at right angles to c", "isotope": "25Mg", "quadrupole_coupling_size_MHz": 7.09, "highest_NQR_line_MHz": 1.9}, "Pd": {"Vzz_1e21_V_per_m2": null}, "Pb": {"Vzz_1e21_V_per_m2": -8.24, "asymmetry": 0.0}}}, "ground_state": {"method": "r²SCAN", "program": "dft", "energy_above_hull_meV_per_atom": 8, "magnetic_order": "none"}, "notes_on_the_results": {"notes": ["In 10²¹ V/m², Vzz comes out as −0.41 (asymmetry 0.00) at Pd. That isn't given as a value, since it changes much with the k-points.", "At Pb, a coarser mesh of k-points may change the gradient by up to a quarter, or by 0.04 × 10²¹ V/m² where it is small.", "Where the asymmetry is near 1, Vzz's sign and axis say little."]}, "run_times": {"this_property": ["r²SCAN single point with electric field gradients (7 atoms, 2,592 k-points): 13 s on 16 vCPUs (Intel Xeon).", "r²SCAN single point with electric field gradients (7 atoms, 1,176 k-points): 25 s on 4 vCPUs (Intel Xeon).", "Together these used 5.1 vCPU-minutes."]}}